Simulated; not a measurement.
{"formula": "Cu3In3Ta2S8", "space_group": "C2", "property": "orbital make-up of the electronic states", "method": {"name": "r²SCAN, with Löwdin's projections of the states", "program": "our DFT code", "known_error": "In our tests on 61 crystals, our DFT code and VASP agreed within 0.05 eV on a centre and 1 point on a share nine times in ten, but another choice of orbitals often changes a share by 10 to 60% of itself, and typically moves a centre by 0.1 eV, or by 0.3 for an early metal's d and 0.7 for a metal's p."}, "notes": ["Our DFT code projects the states on free atoms' orbitals, made orthogonal by Löwdin's method, and our own script averages over energy, so counts and shares are approximate.", "A shell's centre is the mean energy of the middle 80% of its filled states, over all its element's atoms, and its marks are the means around their 10% and 90% points. Its count includes its share of the bonds, so a formally empty shell has one too.", "Energies are from the valence-band top, and states are counted down to −12 eV, or −17 for In 5s, In 5p, Ta 5d and S 3p. A shell may have gaps between its marks, so its centre is a mean and needn't be a level. Weight in a distant band can pull a mark far out, and the centre too.", "The shares of the highest filled and the lowest empty state are means over any states that are degenerate with them. Those within 0.3 eV can differ, since a flatter band nearby can outweigh that state.", "The rest of the states lies in shells that aren't named, such as most elements' outer s, or in no orbital, as between the atoms. Most metals' empty p shells aren't projected on, so their neighbours' counts and shares take in part of that weight.", "These states are calculated without spin–orbit coupling, which would split In 5p and Ta 5d.", "The remaining notes are on the crystal's structure and ground state.", "r²SCAN puts Cu's and Ag's filled d levels too high, so such a compound's gap is typically 0.6 to 1.1 eV too narrow, and can close."], "caution": "The crystal's structure or ground state is in some doubt; see the notes after the results.", "structure": {"cell": {"a": 19.455, "b": 5.546, "c": 7.604, "beta": 96.46}, "sites": [["Cu", "2a", 0, 0, 0], ["Cu", "4c", 0.124, 0.4968, 0.1747], ["In", "2b", 0, 0.7986, 0.5], ["In", "4c", 0.1872, 0.1371, 0.7357], ["Ta", "4c", 0.1299, -0.0037, 0.1904], ["S", "4c", 0.0373, 0.2306, 0.2476], ["S", "4c", 0.0946, 0.7682, 0.9437], ["S", "4c", 0.1612, 0.7358, 0.4177], ["S", "4c", 0.2154, 0.2492, 0.1205]], "relaxed_in": "r²SCAN", "starting_structure": "a calculated one from the Open Quantum Materials Database"}, "values": {"filled_shells": {"Cu 3d": {"electrons_per_atom": 9.6, "centre_eV": -2.05, "lower_mark_eV": -3.8, "upper_mark_eV": -0.7}, "In 5s": {"electrons_per_atom": 1.9, "centre_eV": -2.83, "lower_mark_eV": -5.3, "upper_mark_eV": -0.6}, "In 5p": {"electrons_per_atom": 0.9, "centre_eV": null, "lower_mark_eV": null, "upper_mark_eV": -0.7}, "Ta 5d": {"electrons_per_atom": 3.8, "centre_eV": null, "lower_mark_eV": null, "upper_mark_eV": -1.1}, "S 3p": {"electrons_per_atom": 4.6, "centre_eV": -3.06, "lower_mark_eV": -5.0, "upper_mark_eV": -0.7}}, "shares_within_0.3_eV_of_the_valence_band_top_percent": {"S 3p": 48, "Cu 3d": 32, "In 5s": 11, "Ta 5d": 4, "In 5p": 3, "the rest": 2}, "shares_within_0.3_eV_of_the_conduction_band_bottom_percent": {"Ta 5d": 40, "In 5p": 29, "S 3p": 18, "Cu 3d": 4, "the rest": 10}, "shares_of_the_highest_filled_state_percent": {"S 3p": 59, "Cu 3d": 35, "In 5s": 3, "In 5p": 1, "the rest": 2}, "shares_of_the_lowest_empty_state_percent": {"In 5p": 38, "Ta 5d": 28, "S 3p": 15, "Cu 3d": 6, "the rest": 14}}, "ground_state": {"method": "r²SCAN", "program": "our DFT code", "energy_above_hull_meV_per_atom": 116, "magnetic_order": "none"}, "notes_on_the_results": {"notes": ["Part of In 5p lies far down, among the s bands, which pull its lower mark down to −12.9 eV, and can pull its centre too, which comes out at −4.27 eV, so neither is given as a value.", "Part of Ta 5d lies far down, among the s bands, which pull its lower mark down to −9.4 eV, and can pull its centre too, which comes out at −3.53 eV, so neither is given as a value.", "The remaining notes are on the crystal's structure and ground state.", "The crystal's relaxation moved far from the starting structure."]}, "run_times": {"this_property": ["Our DFT code, r²SCAN single point with density of states (16 atoms, 100 k-points, 968-point k-mesh for the density of states): 2.1 min on 16 vCPUs (AMD EPYC)."]}}